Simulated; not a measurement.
{"property": "how strain changes a hop's barrier", "host": "fcc Pt", "formula": "Pt", "defect": "Pd on a site of Pt paired with a vacancy of Pt", "symbol": "Pd_Pt–v_Pt", "method": "Plane-wave PAW DFT, in a supercell of 108 sites with 4×4×4 k-points, Methfessel–Paxton smearing of 0.2 eV and the defect's own symmetry, at 0 K and without vibrations, dispersion or spin–orbit coupling. The starts are the lowest form and the highest saddle of the lowest path for long-range travel that a search with elastic bands had found in r²SCAN, without strain and with an older build. That path keeps the vacancy within 4.0 Å of the guest. PBEsol relaxed the atoms to 0.005 eV/Å without strain, and to 0.01 at each strain of the series. The saddle, to twice those forces, came from a minimum-mode search on 2×2×2 k-points that tested its curvature and order once but not its ends, and was mostly followed by relaxations across that mode and our own Newton steps along it. r²SCAN and RPBE each moved the atoms again, without strain. Each method has its own lattice and elastic constants, and its cutoff's middle is 390 eV in PBEsol, 570 eV in r²SCAN and 390 eV in RPBE. Each relaxed cell was searched for lower electronic states of that symmetry. A strained one starts from the unstrained structure and magnetic order, so another form may come lower under strain. Dipoles come from the stress less the perfect supercell's, averaged over the defect's own symmetry.", "known_error": "This kind missed its check against measurements. The main methods missed five measured migration volumes, all small and four of them in metals, by 93% of their mean size on average, and one in its sign. PBEsol came within 15% on average of ten activation volumes of diffusion in Cu, Ag, Au and Al, but those are mostly the vacancy's formation. Five interstitials' anisotropies at rest in bcc metals came within 4% on average, though four were measured only as one range. No compound or saddle's anisotropy was checked. The k-mesh suits the barrier and the migration volume, in which its error mostly cancels, but is coarse for each state's own relaxation volume and dipole. ", "definitions": "Strain and stress are positive in tension. The conventional cell's a lies along x and its b in the plane of x and y, and tensors are listed as xx, yy, zz, yz, xz and xy. The elastic dipole is minus the formation energy's slope in the strain, with the atoms' chemical potentials fixed. The relaxation volume is that energy's slope in the pressure, where 1 Å³ is 6.24 meV/GPa. It's the crystal's change of volume at a fixed number of sites. An atom's listed neighbours are only its nearest, and may leave out bonds that are over about a tenth longer. So these volumes and the series leave out the new site that a vacancy's atom may take elsewhere, which its formation volume and enthalpy would include. The barrier is the saddle's energy over the lowest form's, which needn't lie beside it, and leaves out the defect's formation. The migration dipole is the saddle's less the mean over the lowest form's orientations, and a positive migration volume means that pressure raises the barrier. Under biaxial strain the crystal is a film on the named plane with a free face, and under uniaxial stress a bar along the named direction with free sides, both by linear elasticity. Slopes are for the printed orientation under each equivalent plane or direction. The series takes at each sign the one that lowers the energy most, as if the defect could turn, and does so for the form and the saddle separately, so it gives the easiest copy of this hop, which needn't be enough for long-range travel. The barrier's slopes hold only while a strain splits the lowest form's orientations by less than kT.", "notes": ["Another form lay within 0.15 eV of the lowest, and could fall below it under strain.", "r²SCAN has no value for the lowest form, since the perfect supercell fell into another electronic state.", "r²SCAN has no value for the saddle, since the perfect supercell fell into another electronic state."], "host_crystal": {"space_group": "Fm-3m", "a_b_c_Å": {"PBEsol": [3.918, 3.918, 3.918], "r²SCAN": [3.94, 3.94, 3.94], "RPBE": [3.992, 3.992, 3.992]}, "volume_per_atom_Å3": {"PBEsol": 15.03, "r²SCAN": 15.29, "RPBE": 15.91}, "bulk_modulus_GPa": {"PBEsol": 288, "r²SCAN": 272, "RPBE": 231}, "elastic_constants_in_PBEsol_GPa": {"C11": 359, "C12": 253, "C44": 76}}, "lowest_form": {"structure_in_PBEsol": {"point_group_within_0.04_Å": "4mm", "in_words": "One Pd has 12 Pt at 2.75 to 2.77 Å, and lies on a site of Pt, which in the perfect crystal has 12 neighbours at a mean 2.77 Å. A site of Pt, which in the perfect crystal has 12 neighbours at a mean 2.77 Å, is empty, with 12 Pt at 2.69 to 2.70 Å from its middle.", "nearest_atoms_Å": ["Pd 1.96 0.00 0.00", "Pt -0.04 1.91 0.00", "Pt -0.04 0.00 1.91", "Pt -1.96 1.91 1.91", "Pt -0.04 -1.91 0.00", "Pt -0.04 0.00 -1.91", "Pt -1.96 -1.91 1.91", "Pt -1.96 1.91 -1.91", "Pt -1.96 -1.91 -1.91", "Pt -3.87 1.91 0.00", "Pt -3.87 0.00 1.91", "Pt -3.87 -1.91 0.00", "Pt -3.87 0.00 -1.91", "Pt 1.94 1.94 1.94", "Pt 1.94 -1.94 1.94", "Pt 1.94 1.94 -1.94", "Pt 1.94 -1.94 -1.94", "Pt 3.92 1.96 0.00", "Pt 3.92 0.00 1.96", "Pt 3.92 -1.96 0.00"]}, "Bader_charges_and_volumes_in_PBEsol": "Pd +0.14 e and 13.3 Å³", "elastic_dipole_eV": {"PBEsol": [-13.1, -13.2, -13.2, 0.0, 0.0, 0.0], "RPBE": [-10.5, -10.5, -10.5, 0.0, 0.0, 0.0]}, "relaxation_volume_Å3": {"PBEsol": -7.3, "RPBE": -7.3}}, "saddle": {"structure_in_PBEsol": {"point_group_within_0.04_Å": "m", "in_words": "One Pd has 12 Pt at 2.70 to 2.92 Å, and lies 0.17 Å from a site of Pt, which in the perfect crystal has 12 neighbours at a mean 2.77 Å. One Pt lies between the sites, with 4 Pt at 2.54 Å. A site of Pt, which in the perfect crystal has 12 neighbours at a mean 2.77 Å, is empty, with 6 Pt at 2.60 to 2.73 Å, 1 Pd at 2.60 Å and 4 Pt at 2.89 to 2.90 Å from its middle. A site of Pt, which in the perfect crystal has 12 neighbours at a mean 2.77 Å, is empty, with 7 Pt at 2.60 to 2.72 Å and 4 Pt at 2.89 to 2.90 Å from its middle.", "nearest_atoms_Å": ["Pd -2.10 -0.66 0.00", "Pt 0.69 0.23 0.00", "Pt -0.29 -0.77 2.12", "Pt -0.29 -0.77 -2.12", "Pt 1.70 1.20 2.12", "Pt 1.70 1.20 -2.12", "Pt -0.18 -2.57 0.00", "Pt 1.59 3.01 0.00", "Pt 3.51 1.11 0.00", "Pt -2.15 3.06 0.00", "Pt 3.56 -2.63 0.00", "Pt -2.18 1.19 1.96", "Pt -2.18 1.19 -1.96", "Pt -0.27 3.09 1.95", "Pt -0.27 3.09 -1.95", "Pt 1.67 -2.65 1.95", "Pt 1.67 -2.65 -1.95", "Pt 3.58 -0.75 1.95", "Pt 3.58 -0.75 -1.95", "Pt -4.16 1.17 0.00"]}, "Bader_charges_and_volumes_in_PBEsol": "Pd +0.14 e and 13.9 Å³; Pt +0.04 e and 17.7 Å³", "elastic_dipole_eV": {"PBEsol": [-11.2, -12.0, -1.5, 0.0, 0.0, -1.3], "RPBE": [-8.4, -9.2, -0.8, 0.0, 0.0, -1.3]}, "relaxation_volume_Å3": {"PBEsol": -4.6, "RPBE": -4.2}}, "hop": {"largest_moves_between_its_ends": "Pt by (-1.9, 1.9, 0.0) Å", "barrier_eV": {"PBEsol": 1.36, "RPBE": 1.11}, "migration_dipole_eV": {"PBEsol": [1.9, 1.1, 11.6, 0.0, 0.0, -1.3], "RPBE": [2.1, 1.4, 9.8, 0.0, 0.0, -1.3]}, "migration_volume_Å3": {"PBEsol": 2.7, "RPBE": 3.1}, "slopes_of_the_barrier": {"meV_per_%_of_biaxial_strain": {"(1 1 1), (1 1 -1)": {"PBEsol": -58, "RPBE": -53}, "(1 -1 -1), (1 -1 1)": {"PBEsol": -19, "RPBE": -13}}, "meV_per_%_of_strain_under_uniaxial_stress": {"[1 0 0]": {"PBEsol": 33, "RPBE": 25}, "[0 1 0]": {"PBEsol": 45, "RPBE": 36}, "[0 0 1]": {"PBEsol": -103, "RPBE": -83}}}, "classical_rates_with_an_assumed_prefactor_of_1e13_per_s": {"at_400_°C": {"log10_of_hops_per_s": {"PBEsol": 2.8, "RPBE": 4.7}, "factor_at_1_GPa_of_pressure": {"PBEsol": 0.75, "RPBE": 0.72}, "range_of_the_methods_in_decades": 1.8}}}, "agreement_of_the_methods": "Each of the defect's volumes and slopes has 2 methods. Of the 8 that aren't close to zero, they agree on every sign, and their range is a median 16% of the largest size.", "series_in_PBEsol": {"hydrostatic_pressure": {"volume_change_%": [-1.5, 0.0, 1.5], "pressure_GPa": [4.5, 0.0, -4.13], "lowest_form": {"mean_distance_from_Pd_to_its_12_nearest_Pt_Å": [2.746, 2.761, 2.775], "mean_distance_from_an_empty_site_of_Pt_to_its_neighbours_Å": [2.683, 2.699, 2.714]}, "saddle": {"mean_distance_from_Pd_to_its_12_nearest_Pt_Å": [2.779, 2.793, 2.808], "mean_distance_from_an_empty_site_of_Pt_to_its_neighbours_less_any_that_has_left_its_site_Å": [2.742, 2.756, 2.772]}, "barrier_eV": [1.436, 1.361, 1.289]}, "biaxial_strain_on_(1 1 1)_unless_another_is_named": {"strain_%": [-2.0, -1.0, 0.0, 1.0, 2.0], "stress_GPa": [-8.05, -3.65, 0.0, 3.17, 6.1], "volume_change_per_unit_strain": 0.78, "lowest_form": {"mean_distance_from_Pd_to_its_12_nearest_Pt_Å": [2.746, 2.753, 2.761, 2.768, 2.776], "mean_distance_from_an_empty_site_of_Pt_to_its_neighbours_Å": [2.682, 2.691, 2.699, 2.707, 2.715]}, "saddle": {"plane": ["(1 -1 -1)", "(1 -1 -1)", null, "(1 1 1)", "(1 1 1)"], "mean_distance_from_Pd_to_its_12_nearest_Pt_Å": [2.78, 2.786, 2.793, 2.802, 2.81], "mean_distance_from_an_empty_site_of_Pt_to_its_neighbours_less_any_that_has_left_its_site_Å": [2.74, 2.748, 2.756, 2.763, 2.769]}, "barrier_eV": [1.337, 1.368, 1.361, 1.302, 1.236]}, "uniaxial_stress_along_[1 0 0]_unless_another_is_named": {"strain_%": [-1.0, 0.0, 1.0], "stress_GPa": [-1.44, 0.0, 1.56], "volume_change_per_unit_strain": 0.17, "lowest_form": {"direction": ["[0 1 0]", null, "[1 0 0]"], "mean_distance_from_Pd_to_its_12_nearest_Pt_Å": [2.76, 2.761, 2.763], "mean_distance_from_an_empty_site_of_Pt_to_its_neighbours_Å": [2.697, 2.699, 2.701]}, "saddle": {"direction": ["[0 1 0]", null, "[0 0 1]"], "mean_distance_from_Pd_to_its_12_nearest_Pt_Å": [2.794, 2.793, 2.796], "mean_distance_from_an_empty_site_of_Pt_to_its_neighbours_less_any_that_has_left_its_site_Å": [2.755, 2.756, 2.758]}, "barrier_eV": [1.313, 1.361, 1.256]}}, "run_times": ["PBEsol relaxation and search for lower states of the perfect supercell, in the DFT code (108 atoms): 98 s on 32 vCPUs (AMD EPYC).", "PBEsol relaxation and search for lower states, in the DFT code (107 atoms): 438 s on 32 vCPUs (Intel Xeon).", "PBEsol relaxations and searches for lower states under strain of the perfect supercell, in the DFT code, 6 runs (108 atoms): 255 to 573 s each on 32 vCPUs (AMD EPYC, AMD EPYC 9755).", "PBEsol relaxations and searches for lower states under strain, in the DFT code, 3 runs (107 atoms): 328 to 1,352 s each on 32 vCPUs (AMD EPYC, Intel Xeon).", "PBEsol saddle search, in the DFT code (107 atoms): 669 s on 32 vCPUs (AMD EPYC).", "PBEsol saddle search and search for lower states, in the DFT code (107 atoms): 692 s on 32 vCPUs (Intel Xeon).", "PBEsol saddle searches and searches for lower states under strain, in the DFT code, 3 runs (107 atoms): 1,032 to 3,287 s each on 32 vCPUs (AMD EPYC, AMD EPYC 9755).", "r²SCAN relaxation and search for lower states of the perfect supercell, in the DFT code (108 atoms): 297 s on 32 vCPUs (AMD EPYC).", "r²SCAN relaxation and search for lower states, in the DFT code (107 atoms): 1,267 s on 32 vCPUs (AMD EPYC).", "r²SCAN saddle search and search for lower states, in the DFT code (107 atoms): 2,259 s on 32 vCPUs (AMD EPYC).", "RPBE relaxation and search for lower states of the perfect supercell, in the DFT code (108 atoms): 120 s on 32 vCPUs (AMD EPYC).", "RPBE relaxation and search for lower states, in the DFT code (107 atoms): 1,246 s on 32 vCPUs (AMD EPYC).", "RPBE saddle search and search for lower states, in the DFT code (107 atoms): 595 s on 32 vCPUs (AMD EPYC)."]}